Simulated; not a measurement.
{"formula": "Ca2Ag3", "space_group": "R-3m", "property": "electric field gradients and quadrupole couplings", "method": {"name": "r²SCAN", "program": "dft", "known_error": "In our tests on 74 crystals, 83 quadrupole couplings of various elements lay typically 10% from the measured ones, and within 25% four times in five, though small ones can be far off."}, "notes": ["The gradients are for atoms at rest. Vzz is the tensor's principal value of largest size. A coupling is the size of eQVzz/h, for the isotope's tabulated quadrupole moment Q (Stone, IAEA, INDC(NDS)-0833, 2021). A site's number counts its element's sites in the structure's order."], "caution": "Some of these results are doubtful; see the notes after them.", "values": {"sites": {"Ca": {"Vzz_1e21_V_per_m2": 0.71, "asymmetry": 0.0, "Vzz_axis": "along c", "isotope": "43Ca", "quadrupole_coupling_size_MHz": 0.699, "highest_NQR_line_MHz": 0.15}, "Ag1": {"Vzz_1e21_V_per_m2": -6.77, "asymmetry": 0.0}, "Ag2": {"Vzz_1e21_V_per_m2": 2.37, "asymmetry": 0.0}}}, "structure": {"cell": {"a": 4.704, "c": 19.92}, "sites": [["Ca", "6c", 0, 0, 0.4093], ["Ag", "3a", 0, 0, 0], ["Ag", "6c", 0, 0, 0.1531]], "relaxed_in": "r²SCAN", "starting_structure": "a calculated one from the Alexandria database"}, "ground_state": {"method": "r²SCAN", "program": "dft", "energy_above_hull_meV_per_atom": 78, "magnetic_order": "none"}, "notes_on_the_results": {"notes": ["At Ag1 and Ag2, a coarser mesh of k-points may change the gradient by up to a quarter, or by 0.04 × 10²¹ V/m² where it is small.", "The remaining notes are on the crystal's structure and ground state.", "Another structure of this formula, one from Alexandria in space group Cmce, lies 46 meV per atom below the crystal."]}, "run_times": {"this_property": ["r²SCAN single point with electric field gradients (5 atoms, 4,000 k-points): 12 s on 16 vCPUs (Intel Xeon).", "r²SCAN single point with electric field gradients (5 atoms, 1,568 k-points): 8 s on 4 vCPUs (AMD EPYC).", "Together these used 3.7 vCPU-minutes."]}}